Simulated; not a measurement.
{"formula": "MgAl2GeN4", "space_group": "I-42m", "property": "band gap under pressure", "method": {"name": "r²SCAN, from cells of slightly less and more volume with the shape and atoms relaxed, at 0 K", "program": "dft", "known_error": "In our tests of r²SCAN on nine mostly stiff crystals without moments, the gap's dE/d ln V was on average 1.0 eV from the measured one and its dE/dP 7 meV per GPa, though a soft crystal's error per GPa can be many times that."}, "notes": ["The remaining notes are on the crystal's structure and ground state.", "The gap in r²SCAN is typically 20 to 30% too narrow, by our tests."], "caution": "Some of these results are doubtful; see the notes after them.", "structure": {"cell": {"a": 4.501, "c": 8.716}, "sites": [["Mg", "2a", 0, 0, 0], ["Al", "4d", 0, 0.5, 0.25], ["Ge", "2b", 0, 0, 0.5], ["N", "8i", 0.2318, 0.2318, 0.3687]], "relaxed_in": "r²SCAN", "starting_structure": "a calculated one from the Alexandria database"}, "values": {"gap_slope_with_pressure_meV_per_GPa": null, "gap_slope_with_log_volume_eV": null, "least_direct_gap_slope_with_log_volume_eV": null, "hydrostatic_bulk_modulus_GPa": 189}, "ground_state": {"method": "r²SCAN", "program": "dft", "energy_above_hull_meV_per_atom": 38, "band_gap_eV": 3.95, "magnetic_order": "none"}, "notes_on_the_results": {"notes": ["With 2% less and more volume (steps of 0.02 in ln V), and the shape and atoms relaxed, the pressure changes by +3.93 and −3.62 GPa, which is a bulk modulus of 189 GPa. Each 1% of volume changes a by 0.33% and c by 0.35%.", "The r²SCAN gap changes by +148 meV when squeezed and by −167 meV when stretched. Those make no single slope. The squeezed side alone gives a dE/d ln V of −7.42 eV and the stretched side −8.37, and neither counts as a result.", "The least direct gap changes by +148 meV when squeezed and by −167 meV when stretched. Those make no single slope. The squeezed side alone gives a dE/d ln V of −7.42 eV and the stretched side −8.37, and neither counts as a result."]}, "run_times": {"this_property": ["r²SCAN relaxation in a fixed cell, 7 runs (8 atoms, 432 k-points): from 9 s (1 step) to 18 s (3 steps) on 4 vCPUs (AMD EPYC), summing to 80 s.", "r²SCAN single point with band energies, 3 runs (8 atoms, 5×5×5 k-mesh, bands at 39 k-points): 4 to 7 s each on 4 vCPUs (AMD EPYC), summing to 17 s.", "Together these used 6.5 vCPU-minutes."]}}